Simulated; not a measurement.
{"formula": "FeZnGe", "space_group": "Pmmm", "property": "Bader charges", "method": {"name": "r²SCAN, with Bader's analysis of the density", "program": "our DFT code", "known_error": "In our tests on over 100 crystals, our DFT code's and VASP's mean charges of an element differed by 0.01 e in the median, and by about 0.3 e at most, in perchlorates, where our DFT code's match a calculation with all the electrons."}, "notes": ["A Bader charge is not an oxidation state: in a salt it's usually smaller, and in an alloy it also counts how the atoms share the space.", "Our own script averages the atoms' charges, and gives any maximum of the density on a bond between two like atoms of a non-metal or metalloid to those atoms.", "Electrons between the atoms, as in an electride, count as an atom's unless the density has a maximum there.", "The remaining notes are on the crystal's structure and ground state.", "r²SCAN puts the magnetic metals Cr, Fe and Co too low in energy beside many of their compounds, so one that has been made can seem unstable, most of all where that element is among its competing phases.", "r²SCAN can give a metal moments that are too large, or that the real one lacks, and can choose the wrong order."], "values": {"mean_charges_e": {"Fe": 0.08, "Zn": 0.16, "Ge": -0.24}, "mean_basin_volumes_Å3": {"Fe": 12.2, "Zn": 15.8, "Ge": 18.6}}, "structure": {"cell": {"a": 2.701, "b": 3.964, "c": 4.342}, "sites": [["Fe", "1a", 0, 0, 0], ["Zn", "1d", 0.5, 0, 0.5], ["Ge", "1f", 0.5, 0.5, 0]], "relaxed_in": "r²SCAN", "starting_structure": "a calculated one from the Alexandria database"}, "ground_state": {"method": "r²SCAN", "program": "our DFT code", "energy_above_hull_meV_per_atom": 102, "magnetic_order": "antiferromagnetic"}, "run_times": {"this_property": ["Our DFT code, r²SCAN single point with Bader charges (6 atoms, 972 k-points, spin-polarised): 47 s on 4 vCPUs (AMD EPYC)."]}}